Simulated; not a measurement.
{"formula": "Ti3InCN", "space_group": "P-3m1", "property": "plasma frequency and Fermi velocity", "method": {"name": "r²SCAN", "program": "The DFT code and BoltzTraP2 26.3.1", "known_error": "In our tests on 28 metals, its plasma frequencies missed the measured ones by 13% in the median and were mostly too high, most of all in the magnets Fe and FeSn, at 1.7 and 2.6 times the measured."}, "notes": ["BoltzTraP2 interpolated the bands from 2555 irreducible k-points. The sums over the Fermi surface are at 300 K, without spin–orbit coupling. The plasma frequency is Drude's, unscreened. All electrons are taken to have one mean free path λ, which isn't calculated. Correlations that make electrons heavier are left out."], "values": {"plasma_frequency_eV": 2.51, "rms_fermi_velocity_1e5_m_per_s": 2.62, "resistivity_times_mean_free_path_1e-16_ohm_m2": 22.8, "lowest_plasma_frequency_eV": 1.35, "highest_plasma_frequency_eV": 2.93, "resistivity_times_mean_free_path_along_best_axis_1e-16_ohm_m2": 16.8, "resistivity_times_mean_free_path_along_worst_axis_1e-16_ohm_m2": 77.9}, "structure": {"cell": {"a": 3.094, "c": 18.877}, "sites": [["Ti", "1a", 0, 0, 0], ["Ti", "1b", 0, 0, 0.5], ["Ti", "2d", "1/3", "2/3", 0.1198], ["Ti", "2d", "1/3", "2/3", 0.3761], ["In", "2c", 0, 0, 0.2471], ["C", "2d", "1/3", "2/3", 0.5685], ["N", "2d", "1/3", "2/3", 0.9345]], "relaxed_in": "r²SCAN", "starting_structure": "a calculated one from the Open Quantum Materials Database"}, "ground_state": {"method": "r²SCAN", "program": "dft", "energy_above_hull_meV_per_atom": 14, "magnetic_order": "none"}, "notes_on_the_results": {"notes": ["The plasma frequency is 2.93 eV in the ab plane and 1.35 along c, with a root mean square of 2.51. On their own k-mesh, these sums have 0.46 states per eV and atom at the Fermi level.", "The resistivity times λ is 16.8 × 10⁻¹⁶ Ω m² in the ab plane and 77.9 along c, with a harmonic mean of 22.8."]}, "run_times": {"this_property": ["r²SCAN single point with band energies (12 atoms, 441 k-points, bands at 54 k-points): 17 s on 4 vCPUs (AMD EPYC).", "r²SCAN single point with band energies, 9 runs (12 atoms, 441 k-points): from 11 s (bands at 181 k-points) to 35 s (bands at 1,278 k-points) on 16 vCPUs (AMD EPYC), summing to 3.2 min.", "BoltzTraP2, band interpolation and Boltzmann transport, 5 runs (12 atoms, 7 bands): from 3 s (54 irreducible k-points) to 52 s (2,555 irreducible k-points) on 4 vCPUs (AMD EPYC), summing to 73 s.", "Together these used 57 vCPU-minutes."]}}